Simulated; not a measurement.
{"formula": "NiMnTaO6", "space_group": "P4_2nm", "property": "Bader charges", "method": {"name": "r²SCAN+U (U = 2.4 eV on Ni and 1.7 eV on Mn), with Bader's analysis of the density", "program": "our DFT code", "known_error": "In our tests on over 100 crystals, our DFT code's and VASP's mean charges of an element differed by 0.01 e in the median, and by about 0.3 e at most, in perchlorates, where our DFT code's match a calculation with all the electrons."}, "notes": ["A Bader charge is not an oxidation state: in a salt it's usually smaller, and in an alloy it also counts how the atoms share the space.", "Our own script averages the atoms' charges, and gives any maximum of the density on a bond between two like atoms of a non-metal or metalloid to those atoms.", "Electrons between the atoms, as in an electride, count as an atom's unless the density has a maximum there.", "The values leave out spin–orbit coupling.", "The remaining notes are on the crystal's structure and ground state.", "r²SCAN+U can choose the wrong magnetic order, or give one to a crystal that really has none."], "caution": "The crystal's structure or ground state is in some doubt; see the notes after the results.", "values": {"mean_charges_e": {"Ni": 1.52, "Mn": 2.06, "Ta": 3.04, "O": -1.1}, "mean_basin_volumes_Å3": {"Ni": 7.6, "Mn": 6.7, "Ta": 8.9, "O": 11.5}}, "structure": {"cell": {"a": 4.574, "c": 8.8}, "sites": [["Ni", "2a", 0, 0, 0], ["Mn", "2a", 0, 0, 0.334], ["Ta", "2a", 0, 0, 0.6673], ["O", "4c", 0.1908, 0.1908, 0.4942], ["O", "4c", 0.1894, 0.1894, 0.1677], ["O", "4c", 0.2038, 0.2038, 0.8325]], "relaxed_in": "r²SCAN+U (U = 2.4 eV on Ni and 1.7 eV on Mn)", "starting_structure": "a calculated one from the Alexandria database"}, "ground_state": {"method": "r²SCAN+U", "program": "our DFT code", "energy_above_hull_meV_per_atom": 92, "magnetic_order": "ferromagnetic", "kind_of_order_is_decided_in_this_method": false}, "notes_on_the_results": {"notes": ["The remaining notes are on the crystal's structure and ground state.", "The magnetic order is undecided, since the lowest states are too close to rank with confidence.", "The gap depends on the order: in r²SCAN+U and on the same k-points, another state, with opposed spins and no net moment, has a gap of 0.51 eV.", "The crystal comes out as a metal with its U, which suits insulators: a U favours moments, and an order of charges or orbitals that would open a gap can be missed."]}, "run_times": {"this_property": ["Our DFT code, r²SCAN+U single point with Bader charges (18 atoms, 512 k-points, spin-polarised): 32 s on 16 vCPUs (AMD EPYC)."]}}